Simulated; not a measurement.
{"material": "Mg(0001) on VB(101) (CrB structure)", "family": "metal films on borides", "design": {"metal": "Mg(0001)", "substrate": "VB(101)"}, "interface": "Mg(0001) on VB(101) (CrB structure)", "metal_structure": "hcp", "model": "A clean film on a clean face, at 0 K. It is strained to a common cell with at least six of its atoms to a layer, and never to a smaller one or a multiple of that, even where the two lattices match, so it usually meets the face at many different sites. The work of adhesion is the work to part them, or twice the metal's surface energy if that is less. The contact angle follows from it by the Young–Dupré equation.", "method": "r²SCAN+rVV10 with PAW at 450 eV, in the DFT code. The learned potential PET-MAD searched for the face's reconstruction and the film's placing, and DFT relaxed the lowest that it found, with the ceramic's lower half held and the film's outer layers rigid. There is no dipole correction. Each material's crystal and surface energy, and an insulator's band edges, were calculated once beforehand, and aren't among this design's timed runs.", "check_against_measurements": {"summary": "The work of adhesion was compared with published wetting, mostly read at second hand (Samsonov 1973, Passerone 2006 and 2007, and others). Nearly all is of liquid drops, whose works were divided by 0.78, the median ratio of the liquids' measured tensions to the calculated surface energies. On 18 pairs, changes were 1.21 J/m² off, against 1.36 for predicting none. All 18 were calculated to wet fully, though 13 were measured at over 90°, perhaps on oxidised faces. Each value is then twice the metal's surface energy, whatever the substrate. With one disputed pair, Cu on TiB₂, the method is no better than predicting no change. The height is unchecked. Those pairs are all on TiB₂, ZrB₂ and HfB₂, so the other borides are unchecked, as are films of Sb, Bi and compounds.", "properties": {"work of adhesion": {"bar": "missed, with an error in a change of 1.21 J/m² where at most 0.45 was allowed, and 55% of signs right where 80% were needed", "least_change_taken_as_resolved": "1.3 J/m²"}}}, "work_of_adhesion_J_per_m2": 1.33, "work_to_part_J_per_m2": 2.3, "work_to_part_before_sides_relax_J_per_m2": 2.63, "work_to_part_by_PET_MAD_J_per_m2": 2.22, "given_back_as_sides_relax_J_per_m2": {"film": 0.27, "ceramic": 0.05}, "contact_angle_degrees": 0, "metal_surface_energy_J_per_m2": 0.66, "ceramic_surface_energy_mean_of_both_faces_J_per_m2": 3.91, "first_layer_above_highest_ceramic_atom_angstrom": 1.84, "first_layer_to_nearest_ceramic_atom": {"Mg–V": {"least_angstrom": 2.68, "mean_angstrom": 2.82, "film_atoms": 12, "film_atoms_near_the_least": 11, "near_means_within_angstrom": 0.35}, "Mg–B": {"least_angstrom": 2.25, "mean_angstrom": 2.48, "film_atoms": 12, "film_atoms_near_the_least": 10, "near_means_within_angstrom": 0.35}}, "in_the_top_angstrom_of_a_cell_of_the_bare_face": "4 B and 2 V", "area_angstrom2": 101.4, "film_principal_strains": [0.0169, -0.0535], "angle_as_laid_between_film_shortest_in_plane_bond_and_face_shortest_repeat_degrees": 0.0, "k_mesh": [3, 2, 1], "crystals": ["VB is indexed in Cmcm, with a = 3.025 Å, b = 7.993 Å, c = 2.954 Å, as DFT relaxed it. It started from the Crystallography Open Database's entry 2107291, which PET-MAD relaxed first."], "structure_relaxed_by_PET_MAD": {"cell_angstrom": [[4.228, 7.993, 0.0], [-8.457, 7.993, 0.0], [0.0, 0.0, 28.167]], "elements": ["V", "V", "V", "V", "V", "V", "B", "B", "B", "B", "B", "B", "V", "V", "V", "V", "V", "V", "B", "B", "B", "B", "B", "B", "V", "V", "V", "V", "V", "V", "B", "B", "B", "B", "B", "B", "V", "V", "V", "V", "V", "V", "B", "B", "B", "B", "B", "B", "V", "V", "V", "B", "B", "B", "V", "V", "V", "B", "B", "B", "V", "V", "V", "V", "V", "V", "B", "B", "B", "B", "B", "B", "V", "V", "V", "V", "V", "V", "B", "B", "B", "B", "B", "B", "V", "V", "V", "V", "V", "V", "B", "B", "B", "B", "B", "B", "Mg", "Mg", "Mg", "Mg", "Mg", "Mg", "Mg", "Mg", "Mg", "Mg", "Mg", "Mg", "Mg", "Mg", "Mg", "Mg", "Mg", "Mg", "Mg", "Mg", "Mg", "Mg", "Mg", "Mg", "Mg", "Mg", "Mg", "Mg", "Mg", "Mg", "Mg", "Mg", "Mg", "Mg", "Mg", "Mg", "Mg", "Mg", "Mg", "Mg", "Mg", "Mg", "Mg", "Mg", "Mg", "Mg", "Mg", "Mg"], "positions_angstrom": [[-3.676, 13.201, 5.536], [0.553, 5.207, 5.536], [-3.676, 5.207, 5.536], [-5.79, 6.782, 5.536], [2.667, 6.782, 5.536], [-1.561, 6.782, 5.536], [-7.862, 7.44, 5.5], [0.595, 7.44, 5.5], [-3.634, 7.44, 5.5], [-1.52, 12.542, 5.5], [-5.748, 12.542, 5.5], [-1.52, 4.549, 5.5], [-2.591, 9.149, 6.544], [-6.819, 9.149, 6.544], [1.637, 9.149, 6.544], [-0.477, 10.834, 6.545], [-4.705, 10.834, 6.545], [-0.477, 2.84, 6.545], [-2.584, 11.456, 6.384], [1.644, 3.463, 6.384], [-2.584, 3.463, 6.384], [-0.47, 8.526, 6.384], [-4.698, 8.526, 6.384], [-0.47, 0.533, 6.384], [-1.497, 13.18, 7.592], [2.731, 5.187, 7.592], [-1.497, 5.187, 7.592], [-3.611, 14.796, 7.592], [0.617, 6.803, 7.592], [-3.611, 6.803, 7.592], [-5.718, 7.508, 7.57], [2.738, 7.508, 7.57], [-1.49, 7.508, 7.57], [-3.604, 12.476, 7.57], [0.624, 4.482, 7.57], [-3.604, 4.482, 7.57], [-0.416, 9.174, 8.627], [-4.645, 9.174, 8.627], [-0.416, 1.181, 8.627], [-2.53, 10.809, 8.627], [-6.759, 10.809, 8.627], [-2.53, 2.816, 8.627], [-0.416, 11.488, 8.627], [-4.645, 11.488, 8.627], [-0.416, 3.495, 8.627], [-2.53, 8.496, 8.627], [-6.759, 8.496, 8.627], [1.698, 8.496, 8.627], [-3.559, 13.17, 9.727], [0.671, 5.182, 9.711], [-3.561, 5.175, 9.721], [-7.785, 7.486, 9.706], [0.672, 7.487, 9.693], [-3.559, 7.483, 9.706], [-5.674, 6.808, 9.718], [2.788, 6.811, 9.716], [-1.446, 6.808, 9.708], [-1.445, 12.493, 9.713], [-5.668, 12.501, 9.712], [-1.444, 4.505, 9.71], [-2.473, 9.179, 10.709], [-6.709, 9.18, 10.74], [1.755, 9.163, 10.758], [-0.364, 10.799, 10.746], [-4.586, 10.816, 10.762], [-0.362, 2.812, 10.719], [-2.484, 11.497, 10.762], [1.753, 3.512, 10.747], [-2.488, 3.504, 10.753], [-0.363, 8.479, 10.744], [-4.605, 8.484, 10.74], [-0.368, 0.487, 10.752], [-1.392, 13.15, 11.834], [-5.608, 13.156, 11.845], [-1.393, 5.16, 11.834], [-3.492, 14.816, 11.819], [0.733, 6.82, 11.764], [-3.517, 6.835, 11.827], [-5.638, 7.496, 11.903], [2.855, 7.485, 11.915], [-1.391, 7.472, 11.881], [-3.497, 12.482, 11.933], [0.727, 4.512, 11.889], [-3.524, 4.495, 11.906], [-0.295, 9.147, 12.799], [-4.536, 9.184, 12.753], [-0.327, 1.264, 12.778], [-2.425, 10.726, 12.798], [-6.65, 10.791, 12.779], [-2.428, 2.809, 12.789], [-0.342, 11.379, 12.844], [-4.545, 11.425, 12.926], [-0.323, 3.432, 12.747], [-2.438, 8.568, 12.722], [-6.697, 8.589, 12.839], [1.803, 8.517, 12.9], [-7.236, 28.84, 14.353], [-5.054, 26.455, 15.129], [-3.777, 23.025, 14.616], [-10.34, 28.487, 14.86], [-8.407, 26.238, 15.181], [-6.687, 23.737, 14.791], [-4.941, 20.146, 14.846], [-11.544, 25.498, 15.145], [-9.769, 23.156, 14.352], [-7.786, 20.976, 14.287], [-2.165, 25.477, 15.145], [-9.16, 31.062, 14.298], [-8.757, 27.964, 17.556], [-6.926, 25.183, 17.585], [-5.283, 22.384, 17.315], [-3.452, 19.81, 17.503], [-10.034, 25.18, 17.625], [-8.387, 22.53, 17.219], [-6.773, 19.759, 17.334], [-4.846, 17.161, 17.628], [-11.568, 22.625, 17.088], [-5.676, 27.965, 17.533], [-3.875, 25.055, 17.573], [-2.084, 22.546, 17.259], [-7.204, 26.984, 20.104], [-5.443, 24.32, 20.104], [-3.681, 21.655, 20.104], [-10.376, 26.984, 20.104], [-8.614, 24.32, 20.104], [-6.852, 21.655, 20.104], [-5.09, 18.991, 20.104], [-11.785, 24.32, 20.104], [-10.023, 21.655, 20.104], [-8.262, 18.991, 20.104], [-2.271, 24.32, 20.104], [-8.966, 29.649, 20.104], [-8.849, 27.872, 22.667], [-7.087, 25.208, 22.667], [-5.325, 22.544, 22.667], [-3.563, 19.879, 22.667], [-10.258, 25.208, 22.667], [-8.496, 22.544, 22.667], [-6.735, 19.879, 22.667], [-4.973, 17.215, 22.667], [-11.668, 22.544, 22.667], [-5.678, 27.872, 22.667], [-3.916, 25.208, 22.667], [-2.154, 22.544, 22.667]]}, "structure_relaxed_by_DFT": {"cell_angstrom": [[4.228, 7.993, 0.0], [-8.457, 7.993, 0.0], [0.0, 0.0, 28.167]], "elements": ["V", "V", "V", "V", "V", "V", "B", "B", "B", "B", "B", "B", "V", "V", "V", "V", "V", "V", "B", "B", "B", "B", "B", "B", "V", "V", "V", "V", "V", "V", "B", "B", "B", "B", "B", "B", "V", "V", "V", "V", "V", "V", "B", "B", "B", "B", "B", "B", "V", "V", "V", "B", "B", "B", "V", "V", "V", "B", "B", "B", "V", "V", "V", "V", "V", "V", "B", "B", "B", "B", "B", "B", "V", "V", "V", "V", "V", "V", "B", "B", "B", "B", "B", "B", "V", "V", "V", "V", "V", "V", "B", "B", "B", "B", "B", "B", "Mg", "Mg", "Mg", "Mg", "Mg", "Mg", "Mg", "Mg", "Mg", "Mg", "Mg", "Mg", "Mg", "Mg", "Mg", "Mg", "Mg", "Mg", "Mg", "Mg", "Mg", "Mg", "Mg", "Mg", "Mg", "Mg", "Mg", "Mg", "Mg", "Mg", "Mg", "Mg", "Mg", "Mg", "Mg", "Mg", "Mg", "Mg", "Mg", "Mg", "Mg", "Mg", "Mg", "Mg", "Mg", "Mg", "Mg", "Mg"], "positions_angstrom": [[-3.676, 13.201, 5.536], [0.553, 5.207, 5.536], [-3.676, 5.207, 5.536], [-5.79, 6.782, 5.536], [2.667, 6.782, 5.536], [-1.561, 6.782, 5.536], [-7.862, 7.44, 5.5], [0.595, 7.44, 5.5], [-3.634, 7.44, 5.5], [-1.52, 12.542, 5.5], [-5.748, 12.542, 5.5], [-1.52, 4.549, 5.5], [-2.591, 9.149, 6.544], [-6.819, 9.149, 6.544], [1.637, 9.149, 6.544], [-0.477, 10.834, 6.545], [-4.705, 10.834, 6.545], [-0.477, 2.84, 6.545], [-2.584, 11.456, 6.384], [1.644, 3.463, 6.384], [-2.584, 3.463, 6.384], [-0.47, 8.526, 6.384], [-4.698, 8.526, 6.384], [-0.47, 0.533, 6.384], [-1.497, 13.18, 7.592], [2.731, 5.187, 7.592], [-1.497, 5.187, 7.592], [-3.611, 14.796, 7.592], [0.617, 6.803, 7.592], [-3.611, 6.803, 7.592], [-5.718, 7.508, 7.57], [2.738, 7.508, 7.57], [-1.49, 7.508, 7.57], [-3.604, 12.476, 7.57], [0.624, 4.482, 7.57], [-3.604, 4.482, 7.57], [-0.416, 9.174, 8.627], [-4.645, 9.174, 8.627], [-0.416, 1.181, 8.627], [-2.53, 10.809, 8.627], [-6.759, 10.809, 8.627], [-2.53, 2.816, 8.627], [-0.416, 11.488, 8.627], [-4.645, 11.488, 8.627], [-0.416, 3.495, 8.627], [-2.53, 8.496, 8.627], [-6.759, 8.496, 8.627], [1.698, 8.496, 8.627], [-3.56, 13.166, 9.72], [0.667, 5.174, 9.704], [-3.565, 5.172, 9.715], [-7.788, 7.49, 9.709], [0.668, 7.491, 9.693], [-3.563, 7.488, 9.705], [-5.68, 6.81, 9.71], [2.784, 6.816, 9.709], [-1.452, 6.812, 9.702], [-1.448, 12.489, 9.716], [-5.671, 12.498, 9.713], [-1.449, 4.5, 9.71], [-2.475, 9.185, 10.692], [-6.71, 9.189, 10.714], [1.753, 9.168, 10.733], [-0.364, 10.791, 10.725], [-4.588, 10.81, 10.735], [-0.364, 2.805, 10.699], [-2.484, 11.494, 10.759], [1.748, 3.512, 10.738], [-2.49, 3.504, 10.747], [-0.367, 8.475, 10.736], [-4.608, 8.483, 10.728], [-0.37, 0.488, 10.747], [-1.399, 13.144, 11.821], [-5.614, 13.145, 11.828], [-1.401, 5.154, 11.814], [-3.499, 14.824, 11.807], [0.73, 6.83, 11.759], [-3.525, 6.84, 11.806], [-5.643, 7.487, 11.913], [2.848, 7.473, 11.93], [-1.394, 7.452, 11.91], [-3.501, 12.488, 11.951], [0.722, 4.529, 11.916], [-3.528, 4.504, 11.918], [-0.304, 9.148, 12.784], [-4.547, 9.189, 12.74], [-0.335, 1.268, 12.771], [-2.436, 10.718, 12.796], [-6.657, 10.79, 12.767], [-2.436, 2.804, 12.782], [-0.347, 11.374, 12.839], [-4.547, 11.423, 12.917], [-0.332, 3.425, 12.744], [-2.453, 8.569, 12.715], [-6.703, 8.595, 12.825], [1.801, 8.523, 12.882], [-7.205, 28.837, 14.384], [-5.031, 26.475, 15.118], [-3.801, 23.037, 14.631], [-10.347, 28.509, 14.842], [-8.427, 26.26, 15.166], [-6.706, 23.802, 14.833], [-4.918, 20.118, 14.872], [-11.53, 25.501, 15.13], [-9.745, 23.162, 14.354], [-7.741, 20.997, 14.284], [-2.149, 25.462, 15.133], [-9.138, 31.06, 14.302], [-8.749, 27.978, 17.54], [-6.934, 25.194, 17.592], [-5.291, 22.376, 17.341], [-3.431, 19.825, 17.513], [-10.02, 25.198, 17.621], [-8.374, 22.525, 17.254], [-6.778, 19.742, 17.333], [-4.833, 17.179, 17.624], [-11.547, 22.634, 17.116], [-5.674, 27.956, 17.533], [-3.888, 25.039, 17.558], [-2.082, 22.557, 17.258], [-7.202, 26.984, 20.095], [-5.44, 24.319, 20.095], [-3.679, 21.655, 20.095], [-10.374, 26.984, 20.095], [-8.612, 24.319, 20.095], [-6.85, 21.655, 20.095], [-5.088, 18.99, 20.095], [-11.783, 24.319, 20.095], [-10.021, 21.655, 20.095], [-8.259, 18.99, 20.095], [-2.269, 24.319, 20.095], [-8.964, 29.648, 20.095], [-8.847, 27.872, 22.658], [-7.085, 25.208, 22.658], [-5.323, 22.543, 22.658], [-3.561, 19.879, 22.658], [-10.256, 25.208, 22.658], [-8.494, 22.543, 22.658], [-6.732, 19.879, 22.658], [-4.971, 17.214, 22.658], [-11.666, 22.543, 22.658], [-5.675, 27.872, 22.658], [-3.914, 25.208, 22.658], [-2.152, 22.543, 22.658]]}, "work_of_adhesion_is_capped": "The calculated work to part is larger than the metal's own work of cohesion, so the work of adhesion is the latter. The work to part is the interface's, and a margin of under about 0.1 J/m² doesn't settle which would break first.", "run_times": ["search of a film's placings with PET-MAD (144 atoms): 85 s on 16 vCPUs (AMD EPYC).", "r²SCAN+rVV10 relaxation of a slab, 5 runs (48 to 144 atoms): 30 to 341 s each on 16 vCPUs (AMD EPYC, Intel Xeon)."]}